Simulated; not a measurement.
{"formula": "Cu2Au3", "space_group": "I4/mmm", "property": "plasma frequency and Fermi velocity", "method": {"name": "r²SCAN", "program": "The DFT code and BoltzTraP2 26.3.1", "known_error": "In our tests on 28 metals, its plasma frequencies missed the measured ones by 13% in the median and were mostly too high, most of all in the magnets Fe and FeSn, at 1.7 and 2.6 times the measured."}, "notes": ["BoltzTraP2 interpolated the bands from 5225 irreducible k-points. The sums over the Fermi surface are at 300 K, without spin–orbit coupling. The plasma frequency is Drude's, unscreened. All electrons are taken to have one mean free path λ, which isn't calculated. Correlations that make electrons heavier are left out."], "values": {"plasma_frequency_eV": 8.3, "rms_fermi_velocity_1e5_m_per_s": 12.0, "resistivity_times_mean_free_path_1e-16_ohm_m2": 8.73, "lowest_plasma_frequency_eV": 7.8, "highest_plasma_frequency_eV": 8.53, "resistivity_times_mean_free_path_along_best_axis_1e-16_ohm_m2": 8.12, "resistivity_times_mean_free_path_along_worst_axis_1e-16_ohm_m2": 10.3}, "structure": {"cell": {"a": 2.869, "c": 18.397}, "sites": [["Cu", "4e", 0, 0, 0.404], ["Au", "2a", 0, 0, 0], ["Au", "4e", 0, 0, 0.1909]], "relaxed_in": "r²SCAN", "starting_structure": "a calculated one from the Alexandria database"}, "ground_state": {"method": "r²SCAN", "program": "dft", "energy_above_hull_meV_per_atom": 0, "magnetic_order": "none"}, "notes_on_the_results": {"notes": ["The plasma frequency is 8.53 eV in the ab plane and 7.80 along c, with a root mean square of 8.30.", "The resistivity times λ is 8.12 × 10⁻¹⁶ Ω m² in the ab plane and 10.3 along c, with a harmonic mean of 8.73."]}, "run_times": {"this_property": ["r²SCAN single point with band energies, 6 runs (5 atoms, 675 k-points): from 10 s (bands at 106 k-points) to 15 s (bands at 320 k-points) on 4 vCPUs (AMD EPYC), summing to 78 s.", "r²SCAN single point with band energies, 7 runs (5 atoms, 675 k-points): from 8 s (bands at 936 k-points) to 9 s (bands at 1,306 k-points) on 16 vCPUs (AMD EPYC), summing to 58 s.", "BoltzTraP2, band interpolation and Boltzmann transport, 4 runs (5 atoms, 5 bands): from 11 s (641 irreducible k-points) to 24 s (1,872 irreducible k-points) on 4 vCPUs (AMD EPYC), summing to 60 s.", "BoltzTraP2, band interpolation and Boltzmann transport (5 atoms, 5 bands, 5,225 irreducible k-points): 2.0 min on 32 vCPUs (AMD EPYC).", "Together these used 88 vCPU-minutes."]}}